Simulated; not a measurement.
{"formula": "Cs3TlO3", "space_group": "C2/m", "property": "refractive index and optical absorption", "method": {"name": "r²SCAN+rVV10 by independent particles, moved to HSE06's gap, without excitons, local fields, phonons or spin–orbit coupling", "program": "dft", "known_error": "In our tests on 54 crystals with direct gaps over 1.2 eV, it missed the refractive index measured below the gap by 3% on average, while Abbe numbers were about a quarter too high, and absorption near the edge was often only half the measured."}, "notes": ["If p, d or f levels of Tl form a band edge, spin–orbit coupling mixes them, which can brighten a weak or forbidden transition, though not one that parity forbids, and can shrink the spread between polarisations.", "The onsets share the error of HSE06's gap. In our tests on 150 semiconductors to which it gave 1 to 4 eV, HSE06 missed the measured gap by 0.3 eV on average, and was up to about 1 eV too narrow in ionic ones.", "The remaining notes are on the crystal's structure and ground state.", "The gap in r²SCAN+rVV10 is typically 20 to 30% too narrow, by our tests."], "caution": "The crystal's structure or ground state is in some doubt; see the notes after the results.", "values": {"refractive_index_at_long_wavelengths": 1.92, "electronic_permittivity": 3.68, "refractive_index_at_589_nm": 2.0, "refractive_index_at_589_nm_by_polarisation": {"at 38° from a": 1.92, "along b": 2.03, "at 50° from c": 2.04}, "birefringence_at_long_wavelengths": 0.098, "birefringence_at_589_nm": 0.119, "abbe_number": 14, "onset_of_direct_absorption_at_1_per_μm_eV": 3.21, "onset_above_band_gap_eV": 0.16, "onset_of_direct_absorption_at_10_per_μm_eV": 3.58, "direct_absorption_at_589_nm_per_μm": 0, "efficiency_of_an_ideal_solar_cell_0.5_μm_thick_by_direct_absorption_percent": 2.6}, "structure": {"cell": {"a": 8.021, "b": 12.242, "c": 7.321, "beta": 101.96}, "sites": [["Cs", "4g", 0, 0.1924, 0], ["Cs", "4h", 0, 0.2578, 0.5], ["Cs", "4i", 0.3667, 0, 0.1569], ["Tl", "4i", 0.1812, 0, 0.6515], ["O", "4i", 0.096, 0, 0.3419], ["O", "8j", 0.1978, 0.3558, 0.2243]], "relaxed_in": "r²SCAN+rVV10", "starting_structure": "a calculated one from the Materials Project"}, "ground_state": {"method": "r²SCAN+rVV10", "program": "dft", "energy_above_hull_meV_per_atom": 10, "magnetic_order": "none"}, "notes_on_the_results": {"notes": ["Every transition is moved up by 0.96 eV, which makes the least direct gap 3.11 eV, as in HSE06. The band gap in HSE06 is 3.05 eV, and without phonons nothing is absorbed between the two.", "The transition across r²SCAN+rVV10's least direct gap, at Γ, is forbidden or nearly so: its Kane energy 2|p|²/m is under 0.01 eV. The first transition at that point whose mean Kane energy is 1 eV or more lies 0.09 eV higher.", "Some polarisation reaches 1 per μm at 3.19 eV, and at 3.29 eV all of them do, a spread of 0.10 eV. The first polarisation lies along b and the last at 5° from c, 90° apart.", "Up to 10 eV, the mean ε₂, smoothed by 0.1 eV, has 5 peaks, of which the lowest in energy and the most prominent are 3.4 at 3.9 eV, 2.3 at 4.9 eV, 2.1 at 5.5 eV and 2.8 at 6.6 eV.", "Sunlight (AM1.5G) offers 1.6 mA/cm² above the band gap of 3.05 eV, of which a film 500 nm thick on a mirror, with no reflection at its front, absorbs 1.0 by direct transitions. With only the radiative loss of a perfect absorber with that gap, a film's efficiency would be 2.6%.", "The remaining notes are on the crystal's structure and ground state.", "The crystal lies 10 meV per atom above another structure of this formula, one from the Materials Project in space group P2_1/c."]}, "run_times": {"this_property": ["HSE06 single point with band energies (14 atoms, 30 k-points, bands at 5 k-points): 17 s on 16 vCPUs (Intel Xeon).", "r²SCAN+rVV10 single point with independent-particle optics (14 atoms, 45 k-points, 123 bands, k·p interpolation between the k-points): 69 s on 4 vCPUs (Intel Xeon).", "r²SCAN+rVV10 single point with independent-particle optics (14 atoms, 45 k-points, 1 k-point for the optics, 25 empty bands): 35 s on 4 vCPUs (Intel Xeon).", "Together these used 11 vCPU-minutes."]}}